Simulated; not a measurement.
{"formula": "CuClF2", "space_group": "P-1", "property": "electric field gradients and quadrupole couplings", "method": {"name": "r²SCAN+rVV10", "program": "dft", "known_error": "In our tests on 74 crystals, none a known magnet or with a U, 83 quadrupole couplings lay typically 10% from the measured ones, but small ones can be far off, and in four salts with nearly degenerate d orbitals Fe's Mössbauer splittings were mostly 1.6 to 3 times too large."}, "notes": ["The gradients are for atoms at rest. Vzz is the tensor's principal value of largest size. A coupling is the size of eQVzz/h, for the isotope's tabulated quadrupole moment Q (Stone, IAEA, INDC(NDS)-0833, 2021). A site's number counts its element's sites in the structure's order.", "The gradients are those of the magnetic state, whose order, uneven filling of the orbitals or slight distortion can give a site a gradient or an asymmetry that the structure's symmetry forbids. Where it makes a site's atoms differ, the largest is given. An NQR line leaves out the hyperfine field of that order, which would split it.", "The remaining notes are on the crystal's structure and ground state.", "Without a U, the gap in r²SCAN+rVV10 of a compound with moments on an open d shell can be several times too narrow.", "r²SCAN+rVV10 can choose the wrong magnetic order, or give one to a crystal that really has none."], "caution": "The crystal's structure or ground state is in some doubt; see the notes after the results.", "values": {"sites": {"Cu": {"Vzz_1e21_V_per_m2": -17.6, "asymmetry": 0.16, "Vzz_axis": "at 89° to its shortest bond (to F)", "isotope": "63Cu", "quadrupole_coupling_size_MHz": 93.5, "highest_NQR_line_MHz": 47.0}, "Cl": {"Vzz_1e21_V_per_m2": 56.2, "asymmetry": 0.01, "isotope": "35Cl", "quadrupole_coupling_size_MHz": 111, "highest_NQR_line_MHz": 55.6}, "F1": {"Vzz_1e21_V_per_m2": -7.96, "asymmetry": 0.54}, "F2": {"Vzz_1e21_V_per_m2": -8.14, "asymmetry": 0.5}}}, "structure": {"cell": {"a": 3.462, "b": 5.223, "c": 7.409, "alpha": 90.88, "beta": 100, "gamma": 100.01}, "sites": [["Cu", "2i", 0.2504, 0.2495, 0.4982], ["Cl", "2i", 0.1175, 0.189, 0.0107], ["F", "2i", 0.2512, 0.5631, 0.3712], ["F", "2i", 0.2534, 0.9375, 0.627]], "relaxed_in": "r²SCAN+rVV10", "starting_structure": "a calculated one from the Alexandria database"}, "ground_state": {"method": "r²SCAN+rVV10", "program": "dft", "energy_above_hull_meV_per_atom": 92, "magnetic_order": "ferromagnetic", "kind_of_order_is_decided_in_this_method": false}, "notes_on_the_results": {"notes": ["By Löwdin's projections, Cu's d orbitals hold 9.19 electrons, and dxy + dx²−y² − (dxz + dyz)/2 − dz² is −0.71, with z along the axis of Vzz. These counts move charge from anions to cations, so they compare only between sites with like neighbours, and to about 0.03 electron. A positive imbalance makes Vzz more positive, but uneven p orbitals, which aren't counted, often outweigh it.", "The remaining notes are on the crystal's structure and ground state.", "The crystal's relaxation began in space group P1 with 8 atoms in the primitive cell, and ended within 0.03 Å of the higher symmetry of space group P-1.", "The magnetic order is undecided, since the lowest states are too close to rank with confidence.", "The gap depends on the order: in r²SCAN+rVV10 and on the same k-points, another state, with opposed spins and no net moment, has a gap that is 0.06 eV wider."]}, "run_times": {"this_property": ["r²SCAN+rVV10 single point with electric field gradients (8 atoms, 352 k-points, spin-polarised): 42 s on 16 vCPUs (Intel Xeon).", "r²SCAN+rVV10 single point (8 atoms, 352 k-points, spin-polarised): 48 s on 16 vCPUs (Intel Xeon).", "Together these used 24 vCPU-minutes."]}}